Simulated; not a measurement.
{"formula": "ZnVF5", "space_group": "C2/c", "property": "phonon spectrum", "method": {"name": "harmonic phonons by finite displacements in r²SCAN+U", "program": "Our DFT code for the forces and phonopy 4.13 for the interpolation, with our own scripts for the force constants and sums", "known_error": "In our tests of r²SCAN, 11 of 136 crystals with a measured structure had an imaginary mode, and in 7 crystals whose lowest mode was at 20i to 73i cm⁻¹, VASP's lay within 9 cm⁻¹ of it."}, "notes": ["The force constants are from frozen waves at 6 distinct wavevectors, on a superlattice that is at least 10 Å across.", "The LO–TO splitting is from Born charges and ε∞ found by perturbation theory in our DFT code with PBEsol+U, on the crystal as relaxed in PBEsol+U, with a U of 2.4 eV on V, so the longitudinal modes and the highest frequency are less sure than the rest.", "The optical frequencies at Γ are without the shift of the longitudinal modes.", "The zone's boundary is listed only where a wave doubles the cell.", "The dispersion's lines are in the reciprocal axes of the conventional cell, and run from Γ up to the wave that doubles the primitive cell. A point with * is interpolated, which is least sure for the lowest branches, and can make a real mode imaginary. At ζ = 0 the longitudinal modes have their shift for that direction. A mode with * that lies below the lowest calculated one may be the interpolation's own error.", "A negative frequency is an imaginary one.", "Wavevectors q are in the reciprocal axes of the conventional cell.", "The remaining notes are on the crystal's structure and ground state.", "In our tests on five chlorides and bromides, the gap in r²SCAN with a U was up to 1.5 eV too narrow. We have tested no fluoride, whose gap may be several eV too narrow.", "r²SCAN+U can choose the wrong magnetic order, or give one to a crystal that really has none."], "caution": "Some of these results are doubtful; see the notes after them.", "structure": {"cell": {"a": 8.519, "b": 6.127, "c": 7.487, "beta": 116.63}, "sites": [["Zn", "4e", 0, 0.4689, 0.25], ["V", "4a", 0, 0, 0], ["F", "4e", 0, 0.1215, 0.25], ["F", "8f", 0.0269, 0.3015, 0.9555], ["F", "8f", 0.247, 0.0417, 0.6383]], "relaxed_in": "r²SCAN+U (U = 1 eV on V)", "starting_structure": "a calculated one from the Materials Project"}, "values": {"has_imaginary_modes": true, "most_imaginary_frequency_cm-1": -36, "most_imaginary_at": "q = (1/2, 1/2, 0)", "highest_frequency_cm-1": 710, "optical_frequencies_at_gamma_cm-1": [48, 61, 78, 89, 105, 126, 126, 143, 149, 151, 162, 170, 209, 213, 215, 223, 223, 233, 240, 254, 254, 259, 287, 289, 312, 321, 321, 354, 421, 469, 484, 486, 502, 508, 508, 564, 606, 620, 623], "highest_longitudinal_frequency_at_gamma_cm-1": 710, "frequencies_at_zone_boundary_cm-1": {"q = (1/2, 1/2, 0)": [-36, 35, 79, 91, 92, 108, 115, 124, 126, 144, 147, 150, 166, 177, 186, 190, 197, 204, 207, 220, 221, 232, 236, 256, 277, 291, 315, 321, 323, 330, 357, 424, 453, 476, 495, 509, 534, 549, 562, 604, 635, 678], "q = (1, 0, 0)": [36, 66, 72, 72, 99, 105, 107, 113, 132, 137, 152, 152, 170, 179, 197, 201, 206, 206, 210, 220, 220, 225, 246, 252, 263, 276, 288, 312, 313, 338, 394, 423, 484, 487, 511, 515, 517, 563, 573, 600, 614, 617], "q = (0, 0, 1/2)": [48, 48, 76, 76, 86, 86, 106, 106, 111, 111, 142, 142, 159, 159, 167, 167, 214, 214, 235, 235, 247, 247, 263, 263, 273, 273, 299, 299, 329, 329, 379, 379, 476, 476, 505, 505, 518, 518, 616, 616, 630, 630], "q = (1/2, 1/2, 1/2)": [51, 61, 64, 97, 103, 103, 110, 122, 129, 135, 148, 156, 159, 166, 184, 190, 199, 202, 215, 226, 227, 238, 254, 266, 273, 276, 292, 295, 337, 347, 376, 381, 456, 477, 502, 512, 535, 542, 602, 611, 636, 642], "q = (1, 0, 1/2)": [57, 57, 94, 94, 106, 106, 124, 124, 145, 145, 152, 152, 164, 164, 198, 198, 202, 202, 208, 208, 219, 219, 243, 243, 267, 267, 306, 306, 353, 353, 379, 379, 488, 488, 508, 508, 535, 535, 595, 595, 626, 626]}, "dispersion_cm-1": {"(ζ, 0, 0)": {"ζ = 0": [0, 0, 0, 48, 61, 78, 89, 105, 126, 127, 143, 149, 154, 162, 170, 209, 213, 216, 223, 233, 233, 254, 254, 259, 264, 287, 289, 315, 321, 321, 355, 421, 469, 484, 488, 502, 509, 511, 606, 620, 623, 710], "ζ = 1/2*": [40, 48, 49, 66, 85, 97, 97, 109, 132, 136, 155, 160, 164, 166, 176, 184, 199, 211, 211, 225, 238, 241, 246, 259, 265, 280, 308, 310, 321, 334, 360, 423, 484, 487, 495, 500, 511, 548, 567, 614, 620, 674], "ζ = 1": [36, 66, 72, 72, 99, 105, 107, 113, 132, 137, 152, 152, 170, 179, 197, 201, 206, 206, 210, 220, 220, 225, 246, 252, 263, 276, 288, 312, 313, 338, 394, 423, 484, 487, 511, 515, 517, 563, 573, 600, 614, 617]}, "(0, ζ, 0)": {"ζ = 0": [0, 0, 0, 48, 61, 78, 89, 105, 126, 126, 143, 151, 162, 168, 208, 209, 215, 223, 223, 225, 233, 240, 254, 254, 259, 287, 296, 312, 321, 325, 354, 423, 469, 484, 486, 508, 509, 564, 564, 620, 623, 671], "ζ = 1/2*": [-38, 74, 77, 90, 98, 101, 117, 120, 123, 136, 141, 160, 169, 169, 180, 184, 204, 213, 215, 230, 232, 235, 245, 248, 267, 270, 283, 319, 329, 332, 377, 425, 456, 475, 495, 508, 547, 555, 569, 618, 622, 651], "ζ = 1": [36, 66, 72, 72, 99, 105, 107, 113, 132, 137, 152, 152, 170, 179, 197, 201, 206, 206, 210, 220, 220, 225, 246, 252, 263, 276, 288, 312, 313, 338, 394, 423, 484, 487, 511, 515, 517, 563, 573, 600, 614, 617]}, "(0, 0, ζ)": {"ζ = 0": [0, 0, 0, 48, 78, 85, 89, 105, 126, 136, 143, 149, 155, 162, 170, 209, 213, 217, 223, 233, 236, 241, 254, 254, 259, 287, 289, 321, 321, 340, 354, 421, 469, 484, 502, 503, 509, 524, 606, 620, 623, 635], "ζ = 1/4*": [20, 46, 59, 64, 80, 81, 95, 103, 117, 124, 146, 150, 153, 162, 164, 188, 209, 226, 226, 235, 240, 244, 249, 262, 273, 282, 290, 313, 319, 344, 356, 406, 471, 482, 503, 504, 512, 522, 610, 620, 625, 634], "ζ = 1/2": [48, 48, 76, 76, 86, 86, 106, 106, 111, 111, 142, 142, 159, 159, 167, 167, 214, 214, 235, 235, 247, 247, 263, 263, 273, 273, 299, 299, 329, 329, 379, 379, 476, 476, 505, 505, 518, 518, 616, 616, 630, 630]}}, "density_of_states": {"bin_width_cm-1": 40, "percent_of_modes": [1, 7, 10, 12, 9, 13, 9, 6, 5, 2, 2, 4, 7, 4, 3, 5, 2, 0], "percent_imaginary": 0.2}, "mean_frequency_cm-1": null, "zero_point_energy_meV_per_atom": null, "vibrational_entropy_J_per_K_mol_atoms": null, "isochoric_heat_capacity_J_per_K_mol_atoms": null}, "ground_state": {"method": "r²SCAN+U", "program": "our DFT code", "energy_above_hull_meV_per_atom": 35, "magnetic_order": "antiferromagnetic"}, "notes_on_the_results": {"notes": ["There are imaginary modes at 1 of the 6 wavevectors that were calculated. The lowest calculated mode is 36i cm⁻¹ at q = (1/2, 1/2, 0). It has 41% of its kinetic energy on Zn, 38% on F and 21% on V, and moves the atoms mostly along c. F moves furthest. So the crystal would distort at 0 K, unless zero-point motion prevents it. Heat can make such a structure stable, which harmonic phonons can't show.", "The sums over the modes don't count as values, since they need every mode to be real. With every imaginary mode, which is 0.2% of all, taken as a real one of the same size, the sums over the zone give a mean frequency of 282 cm⁻¹, a zero-point energy of 52.5 meV per atom, and at 298 K an entropy of 24.9 and a heat capacity of 20.8 J/(K·mol of atoms). The lowest gap in the spectrum runs from 427 to 453 cm⁻¹.", "The forces are those of its calculated antiferromagnetic order at 0 K."]}, "run_times": {"this_property": ["Our DFT code, r²SCAN+U single point, 108 runs (spin-polarised): from 18 s (14 atoms, 144 k-points) to 2.0 min (28 atoms, 72 k-points) on 16 vCPUs (AMD EPYC), summing to 88 min.", "Our DFT code, PBEsol+U single point, 4 runs (14 atoms, spin-polarised): from 10 s (32 k-points, light settings) to 18 s (60 k-points) on 4 vCPUs (AMD EPYC), summing to 53 s.", "Our DFT code, PBEsol+U single point (14 atoms, 245 k-points, spin-polarised): 14 s on 16 vCPUs (AMD EPYC).", "Our DFT code, PBEsol+U search for the lowest filling of the orbitals, 2 runs (14 atoms, 16 k-points, spin-polarised, light settings): 11 to 38 s each on 4 vCPUs (AMD EPYC).", "Our DFT code, PBEsol+U relaxation (14 atoms, 60 k-points, spin-polarised, 5 steps): 15 s on 16 vCPUs (AMD EPYC).", "Our DFT code, PBEsol+U single point with band energies, 2 runs (14 atoms, 245 k-points, spin-polarised): 23 s (bands at 78 k-points) and 25 s (bands at 198 k-points) on 16 vCPUs (AMD EPYC).", "Our DFT code, PBEsol+U DFPT permittivity and Born charges with their ground state (14 atoms, 100 k-points, further k-points of its own for the field's response, spin-polarised): 48 s on 16 vCPUs (AMD EPYC).", "phonopy, phonon spectrum and thermal properties from given force constants (14 atoms): 6 s on 4 vCPUs (AMD EPYC).", "phonopy, phonon density of states from given force constants (14 atoms): 3 s on 4 vCPUs (AMD EPYC).", "phonopy, phonon dispersion from given force constants (14 atoms): 2 s on 4 vCPUs (AMD EPYC).", "Together these used 24 vCPU-hours."]}}